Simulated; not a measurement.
{"formula": "CaCoF4", "space_group": "I4_1/a", "property": "refractive index and optical absorption", "method": {"name": "r²SCAN+U by independent particles, moved to HSE06's gap, without excitons, local fields, phonons or spin–orbit coupling", "program": "dft", "known_error": "We have no test on magnets, and in our tests on 54 other crystals with direct gaps over 1.2 eV, it missed the refractive index measured below the gap by 3% on average."}, "notes": ["In a magnet one shift for all transitions is crude, and those within an ion's own shell, which colour many such crystals, are missing.", "The onsets share the error of HSE06's gap. In our tests on 44 magnetic insulators of 3d metals, HSE06 missed the measured gap, mostly an edge of absorption, by 0.7 eV on average, and was usually too wide.", "Coordinates of k are in the reciprocal axes of the conventional cell.", "The remaining notes are on the crystal's structure and ground state.", "In our tests on five chlorides and bromides, the gap in r²SCAN with a U was up to 1.5 eV too narrow. We have tested no fluoride, whose gap may be several eV too narrow.", "r²SCAN+U can choose the wrong magnetic order, or give one to a crystal that really has none."], "structure": {"origin_choice": 2, "cell": {"a": 5.26, "c": 10.854}, "sites": [["Ca", "4a", 0, 0.25, 0.125], ["Co", "4b", 0, 0.25, 0.625], ["F", "16f", 0.1942, 0.001, 0.2787]], "relaxed_in": "r²SCAN+U (U = 2.3 eV on Co)", "starting_structure": "a calculated one from the Alexandria database"}, "values": {"refractive_index_at_long_wavelengths": 1.51, "electronic_permittivity": 2.27, "refractive_index_at_589_nm": 1.52, "refractive_index_at_589_nm_by_polarisation": {"across c": 1.52, "along c": 1.51}, "birefringence_at_long_wavelengths": 0.002, "birefringence_at_589_nm": 0.002, "abbe_number": 81, "onset_of_direct_absorption_at_1_per_μm_eV": 5.9, "onset_above_band_gap_eV": 0.02, "onset_of_direct_absorption_at_10_per_μm_eV": 7.34, "direct_absorption_at_589_nm_per_μm": 0, "efficiency_of_an_ideal_solar_cell_0.5_μm_thick_by_direct_absorption_percent": 0.0}, "ground_state": {"method": "r²SCAN+U", "program": "dft", "energy_above_hull_meV_per_atom": 25, "magnetic_order": "antiferromagnetic"}, "notes_on_the_results": {"notes": ["Every transition is moved up by 1.15 eV, which makes the least direct gap 5.90 eV, as in HSE06. That is also its band gap, to within 0.02 eV.", "The transition across r²SCAN+U's least direct gap, at a point near k = (0.05, 0.44, 0.07), is weak: its Kane energy 2|p|²/m is 0.01 eV, as a mean over polarisations (0.02 across c and 0.00 along c). No transition at that point up to 3.0 eV higher has a mean Kane energy of 1 eV.", "Some polarisation reaches 1 per μm at 5.90 eV, and each has done so by 6.10 eV. But they don't all reach it at once until 7.12 eV. By axis, it is first reached at 5.90 eV across c and 6.09 eV along c.", "Up to 13 eV, the mean ε₂, smoothed, has peaks of 0.35 at 7.4 eV and 1.5 at 10.5 eV."]}, "run_times": {"this_property": ["HSE06 single point with band energies (12 atoms, 32 k-points, bands at 3 k-points, spin-polarised): 39 s on 16 vCPUs (AMD EPYC).", "r²SCAN+U single point with independent-particle optics, 2 runs (12 atoms, 245 k-points, spin-polarised): 78 s (1 k-point for the optics, 43 empty bands) and 8.8 min (54 empty bands) on 4 vCPUs (AMD EPYC).", "Together these used 51 vCPU-minutes."]}}